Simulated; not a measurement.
{"formula": "PbSe", "space_group": "Cmcm", "property": "point defect", "of": {"defect": "Se vacancy"}, "method": {"name": "HSE06 supercell at one k-point, with the atoms held where r²SCAN+rVV10 left them after a search in PBEsol, and corrected for its size", "program": "VASP 6.6.1, with our DFT code for the band gap and the permittivities, our DFT code for the step to the valence-band top, and pydefect 0.10.1 for the correction", "known_error": "Seven anion vacancies' levels were 0.5 eV from measured ones on average. Any check of this hybrid's levels against measurement, here or in the notes, used r²SCAN's step from the supercell's highest filled level to the valence-band top. None was repeated with the hybrid's own step, which is used here. That step is calculated in our DFT code, and is taken to be the same in VASP."}, "notes": ["The remaining notes are on the crystal's structure and ground state.", "A real form can lie above another if it is made at high pressure or temperature. DFT can also misrank two forms, as r²SCAN puts rutile above anatase, and hcp Co above bcc.", "Without spin–orbit coupling, the gap in r²SCAN+rVV10 of a compound of Pb, Bi or Po can be far wider than the real one, as it is in PbTe and Bi₂Te₃.", "With spin–orbit coupling a gap in r²SCAN+rVV10 is usually too narrow, so it needn't be nearer the real one than the gap without."], "caution": "Some of these results are doubtful; see the notes after them.", "structure": {"cell": {"a": 4.276, "b": 11.998, "c": 4.431}, "sites": [["Pb", "4c", 0, 0.1284, 0.25], ["Se", "4c", 0, 0.3624, 0.25]], "relaxed_in": "r²SCAN+rVV10", "starting_structure": "a calculated one from the Materials Project"}, "values": {"host_band_gap_eV": 1.33, "stable_charges": [2, 0], "further_charges_may_be_stable": true, "transition_levels": [{"charges": "+2/0", "above_valence_band_eV": 0.93, "below_conduction_band_eV": 0.4}]}, "ground_state": {"method": "r²SCAN+rVV10", "program": "our DFT code", "energy_above_hull_meV_per_atom": 35, "magnetic_order": "none"}, "notes_on_the_results": {"notes": ["Charges from +2 to 0 were calculated, in a supercell of 48 atoms whose images lie 12.0 Å apart. There, at one mean-value k-point, away from Γ, VASP relaxed seven defect structures with PBEsol, and then, with r²SCAN+rVV10, the best at each charge that the defect held. A relaxation stops, often at its first step in the second functional, once it is predicted to gain under 4 meV more in the first or 8 meV in the second, and that gain is counted. One that runs out of steps may have up to 50 meV left. The size correction (after Kumagai and Oba) uses a static permittivity taken as 18 to over 200 by axis. In our DFT code's perturbation theory with r²SCAN a polar vibration is too near zero in frequency to fix the permittivity, and that vibration is taken as real and very soft.", "VASP then ran HSE06 on three of the defect's structures and on the perfect cell, with the atoms held. Those are the states that were stable in r²SCAN or might become so, and the hybrid hasn't tested any other charge. The valence-band top is the perfect cell's highest level, moved by HSE06's own step from its k-point to the true top, and the gap of 1.3 eV is HSE06's by our DFT code. These values leave out spin–orbit coupling, which narrows the ground state's gap by 0.47 eV. The step from the perfect cell's highest filled level to the valence-band top is 0.35 eV, by two HSE06 runs in our DFT code on r²SCAN+rVV10's structures: the perfect supercell at its one k-point, and the crystal's own cell on a k-mesh. Having only one k-point shifts that level, usually downwards through the exact exchange, and counting the step from it cancels that error.", "As the Fermi level rises through the gap, the defect's charge goes from +2 to 0. (+2/0) lies 0.93 eV above the valence-band top and 0.40 eV below the conduction-band bottom. It takes more than one electron at once, but there the charge +1 lies 0.04 eV higher, so near that a negative U isn't shown. No negative state was found to be stable in the gap.", "Counting from the valence-band top, the study from r²SCAN+rVV10's energies, in the same gap, has (+2/0) at 0.85 eV.", "At a charge of +2, its 5 nearest Pb (at first 2.81 to 3.08 Å away) move by 0.1 to 0.5 Å outwards. At a charge of 0, its 5 nearest Pb (at first 2.81 to 3.08 Å away) move by up to 0.4 Å inwards.", "No run was made at a negative charge, since the search stops where PBEsol shows no level of the defect's own for more electrons, so such a state isn't ruled out.", "The remaining notes are on the crystal's structure and ground state.", "The crystal lies 35 meV per atom above another structure of this formula, a measured one (COD 9011360) in space group Fm-3m."]}, "run_times": {"this_property": ["Our DFT code, r²SCAN single point, 2 runs (4 atoms): 4 s (72 k-points) and 9 s (420 k-points) on 4 vCPUs (Intel Xeon 6975P-C).", "Our DFT code, r²SCAN single point with band energies, 3 runs (4 atoms): from 5 s (72 k-points, bands at 40 k-points) to 11 s (72 k-points, bands at 104 k-points) on 4 vCPUs, summing to 24 s.", "Our DFT code, HSE06 single point with band energies (4 atoms, 144 k-points, bands at 8 k-points): 1.8 min on 16 vCPUs (Intel Xeon).", "Our DFT code, r²SCAN DFPT Γ-point phonons, permittivity and Born charges with their ground state (4 atoms, 200 k-points, 1,890-point k-mesh for the density and further k-points of its own for the field's response): 3.3 min on 16 vCPUs (Intel Xeon).", "Our DFT code, r²SCAN DFPT Γ-point phonons with their ground state (4 atoms, 864 k-points): 37 s on 16 vCPUs (AMD EPYC).", "pydefect, finite-size charge corrections, 8 runs: 3 to 4 s each on 4 vCPUs (AMD EPYC), summing to 26 s.", "Our DFT code, HSE06 single point of the perfect supercell for the step to the valence-band top (48 atoms, 1 k-point): 30 s on 16 vCPUs (Intel Xeon).", "Our DFT code, HSE06 single point with band edges for the step to the valence-band top (4 atoms, 180 k-points): 16 s on 16 vCPUs (Intel Xeon).", "Its runs, timed or not, include those on the perfect crystal, and the semilocal search for the defect's structures."]}}